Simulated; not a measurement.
{"material": "amorphous SiO₂/largely crystalline HfO₂ with an oxide layer of 50% Ba and 50% Mg, at 10.9×10¹⁴ cations/cm²", "family": "thinner and thicker dipole layers between amorphous silica and largely crystalline hafnia", "design": {"dopant": "Ba", "codopant": "Mg", "share": 50, "cations": 12}, "added_cations_1e14_per_cm2": {"Ba": 5.44, "Mg": 5.44}, "method": "Learned potentials made this structure. NEP89 quenched the two films, and PET-MAD relaxed them, and then, with every mass set to 25 u, melted the middle of the stack at 5000 K, held it at 3200 K for 4.5 ps, cooled it to 1400 K in 9 ps and then to 100 K, and relaxed it. r²SCAN at 500 eV (PAW, Γ point, dipole correction) then relaxed it for up to 12 steps, towards 0.12 eV/Å. Atoms tagged 0 stayed where the potentials put them, and those tagged 2 moved as one body. The undoped stacks' and crystalline oxides' values were calculated beforehand in the DFT code, with the same PAW files. A threshold shift is the vacuum step of a blank, which is the same stack with a layer of HfO₂, less this stack's. The blank's layer has as many cations as this one. What HSE06 adds to the blank is taken from a blank with eight. No cell was tested for whether bonds still join the silica to the hafnia.", "check_against_measurements": "At this dose the method failed its check. With La, Al and Y, mean shifts from the blank were 0.37 V off, where predicting no shift gives 0.29, though the three came out in the measured order. From the stack with no layer, which wasn't the check's zero, they were 0.20 V off. The measured values were interpolated or scaled from other doses, and the other elements and quantities are unchecked at this one. No measured shift was compared for Ba. Measured with Mg alone, in other stacks: −0.2 V (Ritzenthaler et al., ICICDT 2015) and −0.5 V (Sato et al., VLSI Symposium 2008), both at unknown doses.", "limits": "There is no silicon channel, gate metal or fixed charge, and the layer was put at the interface by hand. The potentials have no explicit long-range electrostatics. PET-MAD's energies favour large dipoles more than r²SCAN's do, so it probably exaggerates differences between layers. The slab's free faces can set its gap. The melt's height is fixed by an assumed volume for each oxide, which the added thickness mostly repeats.", "note": "This is one small glass. Its step scatters from glass to glass by 0.6 to 1.2 V, depending on the layer, so only the mean of many is a prediction. A state's shares are as the DFT code divides it among the atoms, and another division would give other shares.", "zero_of_the_shifts": "The blank only adds HfO₂ to HfO₂, which should shift nothing, yet its vacuum step lies 0.41 ± 0.05 V from that of the stack with no layer, for an unknown cause. So the zero of these shifts is unsure by about that much, and those from the blank were mostly more negative than the measured ones.", "threshold_shift_of_all_cells_V": {"mean": -1.386, "standard_error": 0.094, "cells": 127, "mean_from_the_stack_with_no_layer": -0.976}, "r2SCAN": {"vacuum_step_hafnia_less_silica_eV": -0.608, "slab_gap_eV": 3.638, "highest_filled_state_shares": {"O": 0.94, "Si": 0.0, "Hf": 0.03, "Mg": 0.0, "Ba": 0.04}, "lowest_empty_state_shares": {"O": 0.6, "Si": 0.08, "Hf": 0.07, "Mg": 0.08, "Ba": 0.16}, "threshold_shift_V": -1.368, "largest_force_left_eV_per_angstrom": 0.103, "dopants": {"Ba": {"effective_coordination_number": 5.76, "oxygen_bond_angstrom": 2.735, "share_of_its_oxygens_on_Si": 0.54, "share_of_its_oxygens_on_Hf": 0.61}, "Mg": {"effective_coordination_number": 4.1, "oxygen_bond_angstrom": 1.997, "share_of_its_oxygens_on_Si": 0.46, "share_of_its_oxygens_on_Hf": 0.54}}, "Si_O_Si_bridges": 41, "oxygens_on_one_Si": 14, "O_O_bonds": 0}, "structure_from_the_learned_potentials": {"cell_angstrom": [10.5, 10.5, 30.0], "elements": "O O Si O Si O O O O O Si Si O O O O O O O Si O O Si O O O O O Si O O O O Si O Si O Si O O Si O O O Si O O O Si O Si Si Si Si Si O O O O O O O O O Si Si Si Si O Si O Si Hf O O O Hf Hf O O O O O O Hf Hf O O O O O O O O O O O O O O O Hf Hf O O Hf Hf O O Hf Hf O O O Hf O O Hf Hf Hf O Hf O O O O O Hf O O Hf Hf O Hf O O O O Hf Hf O O Hf Hf Mg Ba Mg Mg O O Mg O Ba O O Ba O Mg Ba Mg O Ba Ba O O O O O", "tags": "000100110111100000111011001101010000010101100100101111111100111110000000112212212121222121111221222222112111122221221122112121122211211112121112111111111111111111111111", "positions_angstrom": [[3.497, 2.172, 6.226], [4.709, 10.22, 8.553], [0.591, 2.062, 8.588], [7.347, 2.521, 9.025], [2.102, 1.363, 6.236], [1.678, 7.81, 5.128], [0.744, 2.05, 10.212], [4.722, 5.51, 12.607], [9.574, 1.588, 8.244], [8.268, 0.725, 10.655], [7.01, 3.966, 9.665], [9.296, 2.55, 16.246], [3.178, 3.74, 11.666], [1.025, 2.388, 5.571], [9.637, 4.157, 6.319], [4.038, 8.484, 5.78], [7.383, 0.137, 8.195], [5.687, 0.768, 6.386], [5.697, 6.854, 14.516], [4.374, 4.694, 11.24], [10.079, 6.312, 10.434], [10.448, 8.305, 8.861], [4.498, 1.022, 9.511], [8.284, 4.313, 10.547], [1.365, 6.654, 7.509], [8.922, 6.267, 7.94], [7.906, 7.752, 9.837], [2.433, 7.921, 9.773], [2.509, 8.99, 5.886], [5.609, 0.891, 10.674], [2.26, 10.498, 5.361], [3.097, 1.1, 10.293], [4.19, 7.248, 8.157], [8.236, 1.189, 9.063], [9.948, 6.637, 5.594], [6.011, 10.142, 7.528], [7.526, 5.428, 5.9], [3.916, 7.248, 9.712], [5.747, 3.474, 6.301], [4.222, 0.024, 13.806], [4.978, 2.168, 6.841], [0.202, 1.719, 16.526], [0.606, 4.192, 12.138], [4.911, 2.234, 8.484], [9.001, 5.64, 6.448], [5.216, 7.875, 10.486], [5.216, 6.1, 6.261], [1.629, 1.094, 7.785], [1.759, 1.162, 11.237], [0.963, 3.523, 7.948], [6.132, 5.904, 13.278], [9.348, 7.128, 9.285], [5.626, 0.54, 14.307], [1.971, 3.661, 12.796], [6.771, 7.85, 10.978], [5.692, 3.948, 10.676], [7.01, 4.661, 13.797], [3.772, 5.721, 10.171], [6.573, 4.87, 8.354], [2.074, 9.091, 7.439], [6.773, 0.99, 12.967], [5.692, 1.975, 15.044], [6.976, 9.269, 11.76], [6.472, 9.882, 15.078], [6.874, 0.351, 11.457], [6.244, 4.941, 6.747], [4.938, 7.596, 6.789], [1.471, 7.997, 8.434], [6.199, 8.6, 7.061], [1.042, 6.544, 5.91], [1.518, 5.007, 5.626], [0.704, 3.779, 6.346], [10.049, 9.326, 20.806], [8.217, 2.864, 20.872], [6.37, 6.578, 23.056], [9.87, 4.055, 22.866], [6.436, 3.983, 20.664], [8.12, 5.463, 23.348], [8.116, 9.342, 24.802], [8.514, 8.22, 20.105], [6.37, 4.054, 22.865], [7.072, 10.188, 18.865], [2.869, 6.577, 23.058], [1.205, 0.109, 21.146], [4.619, 5.464, 23.348], [1.118, 0.215, 23.334], [8.123, 6.903, 24.868], [8.126, 0.06, 21.244], [9.869, 1.334, 23.048], [3.103, 7.914, 19.163], [1.055, 2.888, 21.166], [9.134, 9.89, 16.455], [2.834, 2.58, 19.327], [4.617, 9.343, 24.806], [4.62, 6.902, 24.872], [2.801, 5.376, 19.185], [6.367, 9.306, 22.853], [4.618, 4.089, 24.818], [9.87, 6.58, 23.046], [4.617, 1.647, 24.863], [9.87, 9.309, 22.851], [6.37, 8.052, 24.439], [0.633, 10.22, 16.903], [4.663, 10.127, 20.916], [2.869, 9.304, 22.852], [1.285, 6.764, 19.181], [6.824, 8.015, 15.695], [9.791, 0.179, 19.191], [1.121, 5.379, 21.142], [1.118, 5.463, 23.347], [9.87, 8.051, 24.434], [1.12, 4.089, 24.819], [1.119, 1.646, 24.865], [2.226, 4.295, 14.236], [2.869, 8.052, 24.439], [2.868, 1.33, 23.047], [6.336, 5.2, 19.042], [8.147, 1.568, 19.341], [9.869, 2.796, 24.446], [6.369, 2.796, 24.445], [1.404, 9.776, 15.158], [8.664, 8.977, 18.124], [8.118, 4.089, 24.821], [9.816, 5.671, 19.212], [2.868, 4.053, 22.863], [10.053, 2.755, 19.155], [9.475, 4.187, 16.302], [4.618, 0.214, 23.333], [1.114, 6.902, 24.869], [6.369, 1.33, 23.05], [9.881, 4.157, 20.685], [1.098, 1.528, 19.672], [8.119, 1.647, 24.867], [4.631, 6.656, 18.585], [0.999, 8.028, 20.782], [8.048, 5.311, 21.222], [1.993, 0.301, 18.23], [1.118, 9.342, 24.805], [2.725, 4.081, 20.719], [8.119, 0.217, 23.333], [5.95, 7.582, 19.958], [8.422, 7.707, 14.592], [6.484, 9.302, 20.711], [2.869, 2.796, 24.443], [9.678, 5.884, 17.243], [6.3, 3.967, 16.806], [7.768, 6.472, 19.641], [7.155, 2.741, 13.901], [6.198, 2.391, 19.393], [1.31, 10.287, 11.893], [2.795, 9.057, 20.842], [8.018, 7.22, 17.363], [3.103, 6.92, 15.362], [5.256, 7.932, 17.118], [4.61, 4.774, 21.211], [9.276, 10.092, 13.876], [8.164, 2.136, 17.38], [10.198, 4.422, 10.478], [2.0, 3.853, 16.883], [2.33, 0.09, 13.631], [0.145, 8.497, 18.196], [9.439, 5.747, 13.299], [4.561, 0.474, 18.297], [1.909, 1.974, 12.71], [8.763, 2.165, 14.754], [6.992, 6.699, 12.112], [1.116, 6.233, 17.152], [4.247, 5.418, 16.991]]}, "structure_after_r2SCAN": {"cell_angstrom": [10.5, 10.5, 30.0], "elements": "O O Si O Si O O O O O Si Si O O O O O O O Si O O Si O O O O O Si O O O O Si O Si O Si O O Si O O O Si O O O Si O Si Si Si Si Si O O O O O O O O O Si Si Si Si O Si O Si Hf O O O Hf Hf O O O O O O Hf Hf O O O O O O O O O O O O O O O Hf Hf O O Hf Hf O O Hf Hf O O O Hf O O Hf Hf Hf O Hf O O O O O Hf O O Hf Hf O Hf O O O O Hf Hf O O Hf Hf Mg Ba Mg Mg O O Mg O Ba O O Ba O Mg Ba Mg O Ba Ba O O O O O", "tags": "000100110111100000111011001101010000010101100100101111111100111110000000112212212121222121111221222222112111122221221122112121122211211112121112111111111111111111111111", "positions_angstrom": [[3.497, 2.172, 6.226], [4.709, 10.22, 8.553], [0.591, 2.062, 8.588], [7.295, 2.478, 8.993], [2.102, 1.363, 6.236], [1.678, 7.81, 5.128], [0.757, 1.93, 10.187], [4.991, 5.648, 12.638], [9.574, 1.588, 8.244], [8.36, 0.725, 10.622], [7.178, 3.971, 9.593], [9.884, 3.162, 15.912], [3.65, 3.646, 11.771], [1.025, 2.388, 5.571], [9.637, 4.157, 6.319], [4.038, 8.484, 5.78], [7.383, 0.137, 8.195], [5.687, 0.768, 6.386], [6.178, 7.145, 14.357], [4.672, 4.77, 11.307], [9.947, 6.48, 10.497], [10.448, 8.305, 8.861], [4.558, 1.028, 9.512], [8.599, 4.21, 10.228], [1.365, 6.654, 7.509], [8.922, 6.267, 7.94], [7.852, 7.945, 9.66], [2.435, 7.855, 9.767], [2.509, 8.99, 5.886], [5.669, 0.923, 10.677], [2.26, 10.498, 5.361], [3.16, 1.119, 10.265], [4.19, 7.248, 8.157], [8.236, 1.189, 9.063], [9.948, 6.637, 5.594], [6.011, 10.142, 7.528], [7.526, 5.428, 5.9], [3.952, 7.241, 9.723], [5.747, 3.474, 6.301], [4.651, 0.182, 13.891], [4.978, 2.168, 6.841], [0.792, 2.354, 16.21], [1.071, 4.373, 11.599], [4.911, 2.234, 8.484], [9.001, 5.64, 6.448], [5.222, 7.96, 10.468], [5.216, 6.1, 6.261], [1.629, 1.094, 7.785], [1.828, 1.171, 11.188], [0.963, 3.523, 7.948], [6.454, 6.08, 13.181], [9.28, 7.215, 9.263], [6.082, 0.761, 14.271], [2.202, 3.772, 12.552], [6.804, 7.972, 10.891], [6.017, 4.083, 10.748], [7.339, 4.855, 13.709], [3.919, 5.722, 10.241], [6.573, 4.87, 8.354], [2.074, 9.091, 7.439], [7.027, 1.218, 12.862], [6.161, 2.171, 15.044], [6.989, 9.351, 11.749], [7.096, 10.137, 14.852], [6.968, 0.427, 11.439], [6.244, 4.941, 6.747], [4.938, 7.596, 6.789], [1.471, 7.997, 8.434], [6.199, 8.6, 7.061], [1.042, 6.544, 5.91], [1.518, 5.007, 5.626], [0.704, 3.779, 6.346], [10.688, 10.04, 20.381], [8.831, 3.63, 20.536], [6.996, 7.376, 22.657], [10.496, 4.853, 22.467], [7.07, 4.746, 20.311], [8.746, 6.261, 22.949], [8.742, 10.14, 24.403], [9.052, 8.985, 19.803], [6.996, 4.852, 22.465], [7.614, 10.915, 18.506], [3.496, 7.375, 22.658], [1.79, 0.871, 20.757], [5.245, 6.262, 22.949], [1.744, 1.013, 22.935], [8.749, 7.701, 24.469], [8.735, 0.867, 20.825], [10.495, 2.132, 22.649], [3.685, 8.592, 18.769], [1.67, 3.638, 20.795], [9.724, 10.487, 16.112], [3.459, 3.304, 18.974], [5.243, 10.141, 24.406], [5.246, 7.7, 24.472], [3.348, 6.076, 18.822], [6.993, 10.104, 22.453], [5.244, 4.887, 24.418], [10.496, 7.378, 22.647], [5.243, 2.445, 24.463], [10.496, 10.107, 22.451], [6.996, 8.85, 24.039], [1.174, 10.883, 16.701], [5.266, 10.894, 20.528], [3.496, 10.102, 22.452], [1.851, 7.489, 18.867], [7.384, 8.286, 15.469], [10.382, 0.922, 18.768], [1.732, 6.132, 20.76], [1.744, 6.261, 22.948], [10.496, 8.849, 24.034], [1.746, 4.887, 24.42], [1.745, 2.444, 24.466], [2.196, 4.465, 13.972], [3.496, 8.85, 24.04], [3.494, 2.128, 22.647], [6.986, 5.907, 18.663], [8.75, 2.286, 19.054], [10.495, 3.594, 24.047], [6.995, 3.594, 24.045], [1.939, 10.161, 15.058], [9.144, 9.706, 17.794], [8.744, 4.887, 24.421], [10.428, 6.386, 18.838], [3.494, 4.851, 22.464], [10.642, 3.498, 18.798], [10.062, 4.812, 15.959], [5.244, 1.012, 22.933], [1.74, 7.7, 24.469], [6.995, 2.128, 22.651], [10.487, 4.905, 20.309], [1.699, 2.285, 19.308], [8.745, 2.445, 24.467], [5.204, 7.213, 18.354], [1.644, 8.763, 20.475], [8.669, 6.082, 20.831], [2.606, 0.986, 17.937], [1.744, 10.14, 24.405], [3.333, 4.812, 20.353], [8.745, 1.015, 22.934], [6.512, 8.293, 19.645], [9.029, 7.858, 14.436], [7.075, 10.019, 20.347], [3.495, 3.594, 24.043], [10.261, 6.584, 16.855], [6.835, 4.533, 16.539], [8.38, 7.218, 19.248], [7.552, 2.952, 13.781], [6.812, 3.148, 19.057], [1.549, 10.304, 11.948], [3.424, 9.798, 20.445], [8.602, 7.862, 17.165], [3.69, 7.967, 15.351], [5.854, 8.452, 16.85], [5.224, 5.598, 20.763], [9.809, 10.237, 13.611], [8.756, 2.757, 17.037], [10.42, 4.678, 10.16], [2.56, 4.582, 16.536], [2.779, 0.443, 13.539], [0.647, 9.216, 18.042], [9.975, 5.657, 13.319], [5.152, 1.332, 17.986], [1.986, 2.093, 12.575], [9.339, 2.781, 14.414], [7.198, 6.778, 11.902], [1.688, 7.012, 16.801], [4.83, 6.0, 16.742]]}, "run_times": ["melt and quench of 2 cells with the learned potential PET-MAD, 64 runs (168 atoms): 2,081 to 5,093 s each on 4 vCPUs (AMD EPYC, Intel Xeon).", "r²SCAN relaxation, 127 runs (168 atoms): 87 to 958 s each on 16 vCPUs (AMD EPYC, Intel Xeon).", "HSE06 single point, 4 runs (168 atoms): 447 to 773 s each on 16 vCPUs (AMD EPYC, Intel Xeon)."]}